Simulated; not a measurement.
{"subject": "Diffusion of Ag along the Σ9 (114)[1-10] symmetric tilt boundary of Mo (bcc)", "series": ["Solutes and the host's own atoms diffusing along the Σ9 (114)[1-10] symmetric tilt boundary of Mo (bcc), in which the moving element changes", "Diffusion of Ag along grain boundaries of Mo (bcc), in which the boundary changes", "Diffusion of Ag along the Σ9 (114)[1-10] symmetric tilt boundary of metals, in which the host changes"], "method": "Plane-wave PAW r²SCAN, at a cutoff of 450 eV, with no spin–orbit coupling, zero-point energy, tunnelling or entropy. The periodic cell has 144 sites and one defect, 8.9 Å from its images. Its size is fixed, as are the atoms at its second boundary, 13.6 Å away. The perfect crystal's cell has 128 sites, and meshes that are about as dense. A learned potential proposed the defect's forms and the hops between them, some of several atoms at once, within about 4.5 Å of the boundary. An optimiser of ours then relaxed on r²SCAN's forces the forms that might be lowest, and the forms and saddles of the lowest routes, aiming at 0.03 eV/Å, on 5 k-points and with a Gaussian smearing of 0.25 eV. Those runs had no spin. It passed by those of the host's hops that the potential, corrected by the case's DFT results, put about 0.3 eV or more under their route's top. Hops in which atoms pass from site to site in a ring round the cell were left out. Each relaxed hop was traced from end to end, in steps that move no atom by more than about 1 Å, so a short one may have no points but its ends and its top. No frequencies were calculated. Each energy is a single point on 24 k-points, with a search for lower electronic states, extrapolated from a smearing of 0.15 eV. There the program solves a few k-points and interpolates to the rest, and the search's trials take a coarser mesh. The other methods are such single points on r²SCAN's deciding structures, on 24 k-points, scaled to their own volume of Mo: PBEsol (330 eV, lengths × 0.9932) and RPBE (330 eV, lengths × 1.008). Lengths, charges and moments are r²SCAN's. A route is a chain of hops that carries Ag on without end, at least partly along the named direction, and its migration barrier is its highest point over that defect's lowest form. A guest and its vacancy or extra atom travel together, within about half the cell's width, so routes on which they part are left out. Each activation energy counts from the lowest state in its own cell, so where the boundary binds the mover it can have a higher one than the crystal and still carry more. An activation energy adds the cost of forming that defect from the lowest state of Ag in the same cell, with the host's atoms taken from or given to the perfect crystal.", "known_errors": "In random cases without a gap, a second search, twice as hard and on another potential, changed the easiest direction's value by 0.03 eV on average (2% of the mean value), and by over 0.1 eV in 4 of 32, and the other direction's by 0.02 eV on average (1% of the mean value), and by over 0.1 eV in 3 of 32. In tests, mostly of metals' grain boundaries, a new search in a cell of about twice the area changed the easiest direction's value by 0.15 eV on average (8% of the mean value), and by over 0.1 eV in 7 of 12, and the other direction's by 0.13 eV on average (6% of the mean value), and by over 0.1 eV in 3 of 11. One ordered boundary or interface at 0 K isn't a real one, which is more disordered and has many routes.", "lab_check": "This sort missed its lab check, of activation energies in metals. Differences between guests in one metal were off by 0.41 eV, or 148% of their measured size. Differences between metals' self-diffusion were off by 0.50 eV, or 54% of their measured size. Most guests' measurements are of the triple product, which includes segregation, and were compared with the route's top over the guest in the perfect crystal. The median of three of our higher-energy boundaries stood for a polycrystal. Each was taken in its easiest direction, though a real polycrystal needs the harder ones too.", "clean_boundary": {"method": "r²SCAN", "crystal": "bcc", "sigma": 9, "disorientation_deg": 38.94, "energy_J_m2": 2.092, "excess_volume_A": 0.28, "work_of_separation_J_m2": 4.62, "roomiest_hole_radius_A": 2.16, "roomiest_hole_radius_in_the_bulk_A": 1.76, "repeat_in_coincidence_cells": 1, "found_by": "A search of 4,079 trials on interatomic potentials, ranked by the learned PET-MAD, varied the grains' slide, the boundary's number of atoms and its repeat, at the crystal's composition. r²SCAN relaxed the lowest candidates, and this is the lowest of those that ended soundly, or the simplest that ties with it."}, "doubts": ["Some of these results are doubtful; see the notes after them."], "in_the_perfect_crystal": [{"defect": "Ag on a site", "searched": {"PET-MAD": {"starts": 5, "forms": 1}, "r²SCAN": {"forms": 1}}, "forms": [{"form": "A", "Ag": {"neighbours_A": {"Mo": [2.79, 2.79, 2.79, 2.79, 2.79, 2.79, 2.79, 2.79, 3.11, 3.11, 3.11, 3.11, 3.11, 3.12]}, "next_atom_beyond_those_A": 4.46, "Voronoi_volume_A3": 16.3, "from_the_nearest_Mo_site_A": 0.0, "Bader_charge_e": -0.61}, "over_the_lowest_form_eV": {"r²SCAN": 0.0}}], "lowest_form_over_the_lowest_state_of_Ag_here_eV": {"r²SCAN": 0.0, "PBEsol": 0.0, "RPBE": 0.0}}, {"defect": "Ag in place of Mo, with one Mo vacancy", "searched": {"PET-MAD": {"starts": 25, "forms": 6, "paths": 12}, "r²SCAN": {"forms": 2, "paths": 2}}, "forms": [{"form": "A", "Ag": {"neighbours_A": {"Mo": [2.73, 2.74, 2.74, 2.84, 2.84, 2.84, 2.98, 2.98, 2.98, 2.99, 3.27, 3.27, 3.27]}, "next_atom_beyond_those_A": 4.24, "Voronoi_volume_A3": 18.1, "from_the_nearest_Mo_site_A": 0.25, "Bader_charge_e": -0.57}, "emptiest_Mo_site_before_it_was_emptied": {"neighbours_A": {"Mo": [2.73, 2.73, 2.73, 2.73, 2.73, 2.73, 2.73, 2.73, 3.15, 3.15, 3.15, 3.15, 3.15, 3.15]}, "next_atom_beyond_those_A": 4.46, "Voronoi_volume_A3": 15.6}, "nearest_atom_to_that_site_now_A": 2.48, "Ag_to_that_A": 2.48, "over_the_lowest_form_eV": {"r²SCAN": 0.0}}, {"form": "B", "Ag": {"neighbours_A": {"Mo": [2.79, 2.79, 2.79, 2.79, 2.79, 2.79, 2.8, 2.8, 3.1, 3.1, 3.1, 3.11, 3.13, 3.13]}, "next_atom_beyond_those_A": 4.44, "Voronoi_volume_A3": 16.3, "from_the_nearest_Mo_site_A": 0.02, "Bader_charge_e": -0.6}, "emptiest_Mo_site_before_it_was_emptied": {"neighbours_A": {"Mo": [2.73, 2.73, 2.73, 2.73, 2.73, 2.73, 2.73, 2.73, 3.15, 3.15, 3.15, 3.15, 3.15, 3.15]}, "next_atom_beyond_those_A": 4.46, "Voronoi_volume_A3": 15.6}, "nearest_atom_to_that_site_now_A": 2.68, "Ag_to_that_A": 4.44, "over_the_lowest_form_eV": {"r²SCAN": 0.53}}], "lowest_form_over_the_lowest_state_of_Ag_here_eV": {"r²SCAN": 2.56, "PBEsol": 2.5, "RPBE": 2.28}, "main_hops": [{"hop": 1, "between_forms": ["A", "A"], "atoms_that_move_A": [["Ag", 2.23]], "Ag_at_the_top": {"neighbours_A": {"Mo": [2.7, 2.7, 2.7, 2.7, 2.7, 2.7]}, "next_atom_beyond_those_A": 3.37, "Voronoi_volume_A3": 19.8, "Bader_charge_e": -0.46}, "top_over_its_two_ends_eV": {"r²SCAN": [0.61, 0.61]}, "top_over_the_lowest_form_eV": {"r²SCAN": 0.61}}, {"hop": 2, "between_forms": ["A", "B"], "atoms_that_move_A": [["Mo", 2.67]], "Mo_at_the_top": {"neighbours_A": {"Mo": [2.64, 2.64, 2.65, 2.71, 2.71, 2.76, 3.19, 3.19], "Ag": [2.98]}, "next_atom_beyond_those_A": 3.61, "Voronoi_volume_A3": 18.9, "Bader_charge_e": 0.14}, "top_over_its_two_ends_eV": {"r²SCAN": [1.39, 0.87]}, "top_over_the_lowest_form_eV": {"r²SCAN": 1.39}}], "lowest_route_in_any_direction": {"hops_in_a_repeat": 7, "repeat_A": 2.74, "highest_hop": 2, "migration_barrier_eV": {"r²SCAN": 1.39, "PBEsol": 1.3, "RPBE": 1.25}}}, {"defect": "Ag as an interstitial, or on a site beside an interstitial Mo atom", "not_calculated": "The learned potential put this defect's forms, and any routes that it found, over 1 eV above another's."}], "at_the_boundary": [{"defect": "Ag on a site", "searched": {"PET-MAD": {"starts": 28, "forms": 13}, "r²SCAN": {"forms": 1}}, "forms": [{"form": "A", "Ag": {"height_A": 0.07, "neighbours_A": {"Mo": [2.78, 2.96, 3.0, 3.04, 3.04, 3.08, 3.08, 3.09, 3.09, 3.13, 3.21, 3.31, 3.31, 3.38, 3.38, 3.61, 3.65]}, "next_atom_beyond_those_A": 4.46, "Voronoi_volume_A3": 20.0, "from_the_nearest_Mo_site_A": 0.24, "Bader_charge_e": -0.34}, "over_the_lowest_form_eV": {"r²SCAN": 0.0}}], "lowest_form_over_the_lowest_state_of_Ag_here_eV": {"r²SCAN": 0.0, "PBEsol": 0.0, "RPBE": 0.0}}, {"defect": "Ag in place of Mo, with one Mo vacancy", "searched": {"PET-MAD": {"starts": 284, "forms": 270, "paths": 338}, "r²SCAN": {"forms": 25, "paths": 18, "further_tops_looked_at": 10}}, "forms": [{"form": "A", "Ag": {"height_A": 0.1, "neighbours_A": {"Mo": [3.01, 3.06, 3.06, 3.07, 3.12, 3.12, 3.13, 3.16, 3.16, 3.16, 3.17, 3.2, 3.2, 3.23, 3.68, 3.71]}, "next_atom_beyond_those_A": 4.23, "Voronoi_volume_A3": 21.3, "from_the_nearest_Mo_site_A": 0.28, "Bader_charge_e": -0.34}, "emptiest_Mo_site_before_it_was_emptied": {"height_A": 0.08, "neighbours_A": {"Mo": [2.55, 2.6, 2.64, 2.67, 2.67, 2.67, 2.67, 2.96, 2.97, 3.07, 3.07]}, "next_atom_beyond_those_A": 4.21, "Voronoi_volume_A3": 15.1}, "nearest_atom_to_that_site_now_A": 2.18, "Ag_to_that_A": 2.43, "over_the_lowest_form_eV": {"r²SCAN": 0.0}}, {"form": "B", "Ag": {"height_A": 1.42, "neighbours_A": {"Mo": [2.83, 2.83, 2.88, 2.89, 2.95, 2.95, 2.96, 3.03, 3.03]}, "next_atom_beyond_those_A": 3.45, "Voronoi_volume_A3": 20.3, "from_the_nearest_Mo_site_A": 1.28, "Bader_charge_e": -0.46}, "emptiest_Mo_site_before_it_was_emptied": {"height_A": 1.47, "neighbours_A": {"Mo": [2.63, 2.64, 2.67, 2.67, 2.68, 2.68, 2.73, 2.85, 3.07, 3.17, 3.17, 3.29, 3.29]}, "next_atom_beyond_those_A": 4.32, "Voronoi_volume_A3": 15.7}, "nearest_atom_to_that_site_now_A": 1.47, "Ag_to_that_A": 1.47, "over_the_lowest_form_eV": {"r²SCAN": 0.38}}, {"form": "C", "Ag": {"height_A": 0.35, "neighbours_A": {"Mo": [2.65, 2.66, 2.66, 2.76, 2.8, 2.81, 2.81, 2.91, 2.96, 2.97, 3.15]}, "next_atom_beyond_those_A": 3.93, "Voronoi_volume_A3": 16.6, "from_the_nearest_Mo_site_A": 0.31, "Bader_charge_e": -0.78}, "emptiest_Mo_site_before_it_was_emptied": {"height_A": 1.47, "neighbours_A": {"Mo": [2.63, 2.64, 2.67, 2.67, 2.68, 2.68, 2.73, 2.85, 3.07, 3.17, 3.17, 3.29, 3.29]}, "next_atom_beyond_those_A": 4.32, "Voronoi_volume_A3": 15.7}, "nearest_atom_to_that_site_now_A": 1.48, "Ag_to_that_A": 4.21, "host_atoms_well_off_their_sites": 1, "over_the_lowest_form_eV": {"r²SCAN": 0.82}}, {"form": "D", "Ag": {"height_A": 0.08, "neighbours_A": {"Mo": [2.6, 2.65, 2.68, 2.69, 2.7, 2.71, 2.77, 2.87, 2.87, 3.03, 3.06]}, "next_atom_beyond_those_A": 4.16, "Voronoi_volume_A3": 15.5, "from_the_nearest_Mo_site_A": 0.09, "Bader_charge_e": -0.87}, "emptiest_Mo_site_before_it_was_emptied": {"height_A": 0.08, "neighbours_A": {"Mo": [2.55, 2.6, 2.64, 2.67, 2.67, 2.67, 2.67, 2.96, 2.97, 3.07, 3.07]}, "next_atom_beyond_those_A": 4.21, "Voronoi_volume_A3": 15.1}, "nearest_atom_to_that_site_now_A": 2.17, "Ag_to_that_A": 5.15, "over_the_lowest_form_eV": {"r²SCAN": 0.97}}, {"form": "E", "Ag": {"height_A": 1.97, "neighbours_A": {"Mo": [2.63, 2.73, 2.77, 2.83, 2.88, 2.96, 2.99, 3.04, 3.11, 3.16, 3.2, 3.23, 3.29]}, "next_atom_beyond_those_A": 3.89, "Voronoi_volume_A3": 18.0, "from_the_nearest_Mo_site_A": 0.19, "Bader_charge_e": -0.55}, "emptiest_Mo_site_before_it_was_emptied": {"height_A": 0.08, "neighbours_A": {"Mo": [2.55, 2.6, 2.64, 2.67, 2.67, 2.67, 2.67, 2.96, 2.97, 3.07, 3.07]}, "next_atom_beyond_those_A": 4.21, "Voronoi_volume_A3": 15.1}, "nearest_atom_to_that_site_now_A": 2.14, "Ag_to_that_A": 4.15, "over_the_lowest_form_eV": {"r²SCAN": 1.12}}, {"form": "F", "Ag": {"height_A": 2.09, "neighbours_A": {"Mo": [2.74, 2.75, 2.75, 2.75, 2.85, 2.85, 2.86, 2.88, 3.11, 3.3, 3.41]}, "next_atom_beyond_those_A": 3.67, "Voronoi_volume_A3": 19.0, "from_the_nearest_Mo_site_A": 0.96, "Bader_charge_e": -0.6}, "emptiest_Mo_site_before_it_was_emptied": {"height_A": 3.56, "neighbours_A": {"Mo": [2.63, 2.69, 2.73, 2.73, 2.73, 2.73, 2.75, 2.77, 3.14, 3.14, 3.15, 3.16, 3.16, 3.41]}, "next_atom_beyond_those_A": 4.27, "Voronoi_volume_A3": 15.7}, "nearest_atom_to_that_site_now_A": 1.71, "Ag_to_that_A": 1.71, "over_the_lowest_form_eV": {"r²SCAN": 1.26}}, {"form": "G", "Ag": {"height_A": 3.48, "neighbours_A": {"Mo": [2.74, 2.75, 2.76, 2.8, 2.81, 2.83, 2.85, 2.92, 3.05, 3.08, 3.16, 3.16, 3.18]}, "next_atom_beyond_those_A": 3.7, "Voronoi_volume_A3": 16.9, "from_the_nearest_Mo_site_A": 0.12, "Bader_charge_e": -0.61}, "emptiest_Mo_site_before_it_was_emptied": {"height_A": 0.08, "neighbours_A": {"Mo": [2.55, 2.6, 2.64, 2.67, 2.67, 2.67, 2.67, 2.96, 2.97, 3.07, 3.07]}, "next_atom_beyond_those_A": 4.21, "Voronoi_volume_A3": 15.1}, "nearest_atom_to_that_site_now_A": 2.16, "Ag_to_that_A": 4.16, "over_the_lowest_form_eV": {"r²SCAN": 1.63}}], "lowest_form_over_the_lowest_state_of_Ag_here_eV": {"r²SCAN": 1.34, "PBEsol": 1.35, "RPBE": 1.24}, "main_hops": [{"hop": 1, "between_forms": ["E", "B"], "atoms_that_move_A": [["Mo", 2.2], ["Ag", 1.1]], "Ag_at_the_top": {"height_A": 1.83, "neighbours_A": {"Mo": [2.67, 2.76, 2.82, 2.91, 2.93, 2.99, 3.01, 3.03, 3.1, 3.22, 3.35, 3.36]}, "next_atom_beyond_those_A": 3.52, "Voronoi_volume_A3": 18.9, "Bader_charge_e": -0.48}, "top_over_its_two_ends_eV": {"r²SCAN": [0.5, 1.25]}, "top_over_the_lowest_form_eV": {"r²SCAN": 1.62}}, {"hop": 2, "between_forms": ["one that isn't listed", "one that isn't listed"], "atoms_that_move_A": [["Ag", 2.71], ["Mo", 1.72], ["Mo", 1.21]], "Ag_at_the_top": {"height_A": 2.14, "neighbours_A": {"Mo": [2.67, 2.7, 2.73, 2.83, 2.86, 2.87, 2.93, 3.09, 3.15, 3.21, 3.31, 3.4]}, "next_atom_beyond_those_A": 4.0, "Voronoi_volume_A3": 18.8, "Bader_charge_e": -0.61}, "top_over_the_lowest_form_eV": {"r²SCAN": 1.98}}, {"hop": 3, "between_forms": ["F", "G"], "atoms_that_move_A": [["Mo", 2.39], ["Ag", 1.61]], "Ag_at_the_top": {"height_A": 3.26, "neighbours_A": {"Mo": [2.77, 2.78, 2.8, 2.82, 2.87, 2.92, 2.95, 3.02, 3.02, 3.04, 3.21, 3.3, 3.3, 3.35]}, "next_atom_beyond_those_A": 3.88, "Voronoi_volume_A3": 17.8, "Bader_charge_e": -0.53}, "top_over_its_two_ends_eV": {"r²SCAN": [0.81, 0.45]}, "top_over_the_lowest_form_eV": {"r²SCAN": 2.07}}, {"hop": 4, "between_forms": ["one that isn't listed", "one that isn't listed"], "atoms_that_move_A": [["Mo", 2.3], ["Mo", 1.19]], "Mo_at_the_top": {"height_A": 0.86, "neighbours_A": {"Mo": [2.43, 2.46, 2.55, 2.7, 2.82, 3.04]}, "next_atom_beyond_those_A": 3.08, "Voronoi_volume_A3": 17.5, "Bader_charge_e": -0.1}, "top_over_the_lowest_form_eV": {"r²SCAN": 2.11}}, {"hop": 5, "between_forms": ["one that isn't listed", "one that isn't listed"], "atoms_that_move_A": [["Mo", 2.37], ["Mo", 1.24]], "Mo_at_the_top": {"height_A": 0.82, "neighbours_A": {"Mo": [2.4, 2.49, 2.6, 2.7, 2.81, 3.02]}, "next_atom_beyond_those_A": 3.16, "Voronoi_volume_A3": 17.9, "Bader_charge_e": -0.08}, "top_over_the_lowest_form_eV": {"r²SCAN": 2.17}}, {"hop": 6, "between_forms": ["C", "D"], "atoms_that_move_A": [["Mo", 2.37], ["Mo", 1.3]], "Mo_at_the_top": {"height_A": 0.85, "neighbours_A": {"Mo": [2.4, 2.46, 2.69, 2.72, 2.75, 2.9]}, "next_atom_beyond_those_A": 3.18, "Voronoi_volume_A3": 17.7, "Bader_charge_e": -0.08}, "top_over_its_two_ends_eV": {"r²SCAN": [1.37, 1.23]}, "top_over_the_lowest_form_eV": {"r²SCAN": 2.19}}], "lowest_route_along_[1-10]": {"hops_in_a_repeat": 12, "repeat_A": {"[1-10]": 4.46, "[22-1]": 0.0}, "highest_hop": 3, "migration_barrier_eV": {"r²SCAN": 2.07, "PBEsol": 1.91, "RPBE": 1.99}}, "lowest_route_along_[22-1]": {"hops_in_a_repeat": 21, "repeat_A": {"[1-10]": 2.23, "[22-1]": 4.73}, "highest_hop": 6, "migration_barrier_eV": {"r²SCAN": 2.19, "PBEsol": 2.03, "RPBE": 2.21}}}, {"defect": "Ag as an interstitial, or on a site beside an interstitial Mo atom", "searched": {"PET-MAD": {"starts": 193, "forms": 137, "paths": 2032}, "r²SCAN": {"forms": 41, "paths": 15, "further_tops_looked_at": 132}}, "forms": [{"form": "A", "Ag": {"height_A": 0.08, "neighbours_A": {"Mo": [2.82, 3.01, 3.06, 3.06, 3.06, 3.1, 3.1, 3.11, 3.12, 3.22, 3.27, 3.27, 3.28, 3.41, 3.41, 3.43, 3.43, 3.71, 3.73]}, "next_atom_beyond_those_A": 4.74, "Voronoi_volume_A3": 20.2, "from_the_nearest_Mo_site_A": 0.22, "Bader_charge_e": -0.25}, "Mo_atom_farthest_off_a_site": {"height_A": 0.06, "neighbours_A": {"Mo": [2.37, 2.56, 2.56, 2.59, 2.71, 2.75, 2.78]}, "next_atom_beyond_those_A": 3.25, "Voronoi_volume_A3": 15.9, "from_the_nearest_Mo_site_A": 1.22}, "Ag_to_that_A": 3.27, "host_atoms_well_off_their_sites": 2, "over_the_lowest_form_eV": {"r²SCAN": 0.0}}, {"form": "B", "Ag": {"height_A": 0.08, "neighbours_A": {"Mo": [2.82, 3.02, 3.03, 3.06, 3.06, 3.1, 3.1, 3.11, 3.11, 3.22, 3.27, 3.27, 3.28, 3.4, 3.4, 3.44, 3.45, 3.71, 3.73]}, "next_atom_beyond_those_A": 4.75, "Voronoi_volume_A3": 20.1, "from_the_nearest_Mo_site_A": 0.22, "Bader_charge_e": -0.25}, "Mo_atom_farthest_off_a_site": {"height_A": 0.14, "neighbours_A": {"Mo": [2.37, 2.54, 2.56, 2.61, 2.74, 2.74, 2.79]}, "next_atom_beyond_those_A": 3.26, "Voronoi_volume_A3": 15.9, "from_the_nearest_Mo_site_A": 1.21}, "Ag_to_that_A": 3.27, "host_atoms_well_off_their_sites": 2, "over_the_lowest_form_eV": {"r²SCAN": 0.02}}, {"form": "C", "Ag": {"height_A": 0.1, "neighbours_A": {"Mo": [2.45, 2.58, 2.59, 2.62, 2.65, 2.66, 2.78]}, "next_atom_beyond_those_A": 3.29, "Voronoi_volume_A3": 16.2, "from_the_nearest_Mo_site_A": 1.27, "Bader_charge_e": -0.69}, "host_atoms_well_off_their_sites": 1, "over_the_lowest_form_eV": {"r²SCAN": 0.03}}, {"form": "D", "Ag": {"height_A": 0.09, "neighbours_A": {"Mo": [2.78, 2.8, 2.84, 2.87, 2.9, 2.91, 3.06, 3.1, 3.1, 3.18, 3.19, 3.3, 3.36]}, "next_atom_beyond_those_A": 3.51, "Voronoi_volume_A3": 18.9, "from_the_nearest_Mo_site_A": 0.4, "Bader_charge_e": -0.41}, "Mo_atom_farthest_off_a_site": {"height_A": 0.47, "neighbours_A": {"Mo": [2.38, 2.47, 2.55, 2.66, 2.89, 2.95, 2.96, 2.97, 3.07, 3.09], "Ag": [2.78]}, "next_atom_beyond_those_A": 3.7, "Voronoi_volume_A3": 15.4, "from_the_nearest_Mo_site_A": 1.38}, "Ag_to_that_A": 2.78, "host_atoms_well_off_their_sites": 2, "over_the_lowest_form_eV": {"r²SCAN": 0.04}}, {"form": "E", "Ag": {"height_A": 0.12, "neighbours_A": {"Mo": [2.84, 3.01, 3.05, 3.08, 3.09, 3.09, 3.09, 3.1, 3.13, 3.14, 3.19, 3.23, 3.31, 3.34, 3.35, 3.63, 3.7]}, "next_atom_beyond_those_A": 4.42, "Voronoi_volume_A3": 20.3, "from_the_nearest_Mo_site_A": 0.19, "Bader_charge_e": -0.34}, "Mo_atom_farthest_off_a_site": {"height_A": 0.99, "neighbours_A": {"Mo": [2.27, 2.48, 2.59, 2.59, 2.71, 2.72, 2.82]}, "next_atom_beyond_those_A": 3.07, "Voronoi_volume_A3": 15.2, "from_the_nearest_Mo_site_A": 1.29}, "Ag_to_that_A": 5.31, "host_atoms_well_off_their_sites": 2, "over_the_lowest_form_eV": {"r²SCAN": 0.37}}, {"form": "F", "Ag": {"height_A": 0.3, "neighbours_A": {"Mo": [2.47, 2.56, 2.63, 2.74, 2.76, 2.89, 2.89, 2.92, 2.93]}, "next_atom_beyond_those_A": 3.29, "Voronoi_volume_A3": 16.5, "from_the_nearest_Mo_site_A": 1.63, "Bader_charge_e": -0.79}, "host_atoms_well_off_their_sites": 1, "over_the_lowest_form_eV": {"r²SCAN": 0.38}}, {"form": "G", "Ag": {"height_A": 1.44, "neighbours_A": {"Mo": [2.6, 2.65, 2.73, 2.73, 2.77, 2.77, 2.82, 2.83, 2.91, 2.98, 2.99, 3.0]}, "next_atom_beyond_those_A": 3.6, "Voronoi_volume_A3": 15.5, "from_the_nearest_Mo_site_A": 0.39, "Bader_charge_e": -0.66}, "Mo_atom_farthest_off_a_site": {"height_A": 0.77, "neighbours_A": {"Mo": [2.32, 2.5, 2.74, 2.75, 2.9, 2.98, 2.98, 3.01, 3.01, 3.03], "Ag": [2.65]}, "next_atom_beyond_those_A": 3.57, "Voronoi_volume_A3": 15.6, "from_the_nearest_Mo_site_A": 1.42}, "Ag_to_that_A": 2.65, "host_atoms_well_off_their_sites": 3, "over_the_lowest_form_eV": {"r²SCAN": 1.39}}], "lowest_form_over_the_lowest_state_of_Ag_here_eV": {"r²SCAN": 1.7, "PBEsol": 1.6, "RPBE": 1.49}, "main_hops": [{"hop": 1, "between_forms": ["C", "F"], "atoms_that_move_A": [["Ag", 1.18], ["Mo", 1.0]], "Ag_at_the_top": {"height_A": 0.15, "neighbours_A": {"Mo": [2.48, 2.56, 2.62, 2.64, 2.66, 2.67, 2.76]}, "next_atom_beyond_those_A": 3.12, "Voronoi_volume_A3": 16.2, "Bader_charge_e": -0.77}, "top_over_its_two_ends_eV": {"r²SCAN": [0.43, 0.08]}, "top_over_the_lowest_form_eV": {"r²SCAN": 0.46}}, {"hop": 2, "between_forms": ["one that isn't listed", "one that isn't listed"], "atoms_that_move_A": [["Mo", 1.41], ["Mo", 1.4]], "Mo_at_the_top": {"height_A": 0.92, "neighbours_A": {"Mo": [2.25, 2.42, 2.53, 2.76, 2.8, 2.82, 2.85, 2.86, 2.9]}, "next_atom_beyond_those_A": 3.3, "Voronoi_volume_A3": 15.2, "Bader_charge_e": -0.07}, "top_over_the_lowest_form_eV": {"r²SCAN": 0.49}}, {"hop": 3, "between_forms": ["one that isn't listed", "one that isn't listed"], "atoms_that_move_A": [["Mo", 1.35], ["Mo", 0.84]], "Mo_at_the_top": {"height_A": 0.02, "neighbours_A": {"Mo": [2.38, 2.39, 2.47, 2.54, 2.74, 2.75, 2.75, 2.89, 2.9]}, "next_atom_beyond_those_A": 3.57, "Voronoi_volume_A3": 14.5, "Bader_charge_e": -0.23}, "top": "Its higher end, as no barrier was found between the two.", "top_over_the_lowest_form_eV": {"r²SCAN": 0.51}}, {"hop": 4, "between_forms": ["one that isn't listed", "one that isn't listed"], "atoms_that_move_A": [["Mo", 2.59], ["Mo", 1.3]], "Mo_at_the_top": {"height_A": 0.09, "neighbours_A": {"Mo": [2.38, 2.38, 2.53, 2.53, 2.59, 2.74, 2.76]}, "next_atom_beyond_those_A": 2.98, "Voronoi_volume_A3": 14.6, "Bader_charge_e": -0.22}, "top_over_the_lowest_form_eV": {"r²SCAN": 0.55}}, {"hop": 5, "between_forms": ["D", "E"], "atoms_that_move_A": [["Mo", 1.48], ["Mo", 1.47]], "Mo_at_the_top": {"height_A": 1.08, "neighbours_A": {"Mo": [2.45, 2.55, 2.69, 2.71, 2.72, 2.82, 2.87, 3.05, 3.15, 3.2], "Ag": [2.98]}, "next_atom_beyond_those_A": 3.7, "Voronoi_volume_A3": 16.1, "Bader_charge_e": -0.07}, "top_over_its_two_ends_eV": {"r²SCAN": [0.53, 0.19]}, "top_over_the_lowest_form_eV": {"r²SCAN": 0.56}}, {"hop": 6, "between_forms": ["G", "F"], "atoms_that_move_A": [["Ag", 2.02], ["Mo", 2.0], ["Mo", 1.71], ["Mo", 1.7]], "Ag_at_the_top": {"height_A": 1.33, "neighbours_A": {"Mo": [2.72, 2.73, 2.73, 2.74, 2.75, 2.76, 2.76, 2.82, 3.02, 3.13, 3.14, 3.16, 3.31, 3.31]}, "next_atom_beyond_those_A": 4.34, "Voronoi_volume_A3": 16.1, "Bader_charge_e": -0.64}, "top_over_its_two_ends_eV": {"r²SCAN": [0.57, 1.59]}, "top_over_the_lowest_form_eV": {"r²SCAN": 1.97}}], "lowest_route_along_[1-10]": {"hops_in_a_repeat": 11, "repeat_A": {"[1-10]": 4.46, "[22-1]": 0.0}, "highest_hop": 5, "migration_barrier_eV": {"r²SCAN": 0.56, "PBEsol": 0.6, "RPBE": 0.65}}, "lowest_route_along_[22-1]": {"hops_in_a_repeat": 5, "repeat_A": {"[1-10]": 2.23, "[22-1]": 4.73}, "highest_hop": 6}}], "result": {"in the perfect crystal": {"carried_in_r²SCAN_by": "Ag in place of Mo, with one Mo vacancy", "activation_energy_eV": {"r²SCAN": 3.96, "PBEsol": 3.79, "RPBE": 3.53}}, "along [1-10]": {"carried_in_r²SCAN_by": "Ag as an interstitial, or on a site beside an interstitial Mo atom", "activation_energy_eV": {"r²SCAN": 2.26, "PBEsol": 2.21, "RPBE": 2.14}}, "along [22-1]": {"carried_in_r²SCAN_by": "Ag in place of Mo, with one Mo vacancy", "activation_energy_eV": {"r²SCAN": 3.53, "PBEsol": 3.38, "RPBE": 3.45}}, "segregation_energy_eV_negative_if_bound": {"r²SCAN": -1.35, "PBEsol": -1.25, "RPBE": -1.33}, "easiest_top_over_the_lowest_state_in_the_perfect_crystal_eV": {"r²SCAN": 0.91, "PBEsol": 0.95, "RPBE": 0.81}, "easiest_direction_less_the_perfect_crystal_eV": {"r²SCAN": -1.69, "PBEsol": -1.59, "RPBE": -1.39}, "agreement": "The methods agree on the sign. In r²SCAN, PBEsol and RPBE the activation energy is lower along the boundary. They span 0.30 eV, or 18% of the largest.", "with_the_segregation_energy_counted": {"about": "That difference plus the segregation energy is the change in the activation energy of the flux of Ag, while it's dilute and in equilibrium with the perfect crystal. A strongly bound one soon fills its sites, and then gains less.", "easiest_direction_less_the_perfect_crystal_eV": {"r²SCAN": -3.05, "PBEsol": -2.84, "RPBE": -2.72}, "agreement": "The methods agree on the sign. In r²SCAN, PBEsol and RPBE that flux has a lower activation energy along the boundary. They span 0.33 eV, or 11% of the largest."}, "log10_rates": {"about": "The common logarithm of (kT/h) exp(−E/kT), per second, with that activation energy as E. The prefactor is assumed, and entropies and correlation are left out, so it may be off by a few powers of ten.", "at_100_C": {"easiest direction": {"r²SCAN": -17.6, "PBEsol": -17.0, "RPBE": -16.0, "spread": 1.6}, "perfect crystal": {"r²SCAN": -40.6, "PBEsol": -38.3, "RPBE": -34.8, "spread": 5.8}}, "at_400_C": {"easiest direction": {"r²SCAN": -3.8, "PBEsol": -3.4, "RPBE": -2.9, "spread": 0.9}, "perfect crystal": {"r²SCAN": -16.5, "PBEsol": -15.2, "RPBE": -13.3, "spread": 3.2}}}}, "structures": {"of": "Ag as an interstitial, or on a site beside an interstitial Mo atom, at the boundary, relaxed in r²SCAN", "cell_A": [[8.9117, 0.0, 0.0], [0.0, 9.4523, 0.0], [0.0, 0.0, 27.2938]], "boundary_at_z_A": 13.65, "symbols": "Mo Mo Mo Mo Mo Mo Mo Mo Mo Mo Mo Mo Mo Mo Mo Mo Mo Mo Mo Mo Mo Mo Mo Mo Mo Mo Mo Mo Mo Mo Mo Mo Mo Mo Mo Mo Mo Mo Mo Mo Mo Mo Mo Mo Mo Mo Mo Mo Mo Mo Mo Mo Mo Mo Mo Mo Mo Mo Mo Mo Mo Mo Mo Mo Mo Mo Mo Mo Mo Mo Mo Mo Mo Mo Mo Mo Mo Mo Mo Mo Mo Mo Mo Mo Mo Mo Mo Mo Mo Mo Mo Mo Mo Mo Mo Mo Mo Mo Mo Mo Mo Mo Mo Mo Mo Mo Mo Mo Mo Mo Mo Mo Mo Mo Mo Mo Mo Mo Mo Mo Mo Mo Mo Mo Mo Mo Mo Mo Mo Mo Mo Mo Mo Mo Mo Mo Mo Mo Mo Mo Mo Mo Mo Mo Ag", "lowest_form_A": [[1.11, 3.7, 0.08], [1.11, 1.07, 0.3], [-1.11, 3.19, 1.47], [3.34, 0.53, 25.36], [-1.11, 3.08, 26.03], [5.57, 3.7, 0.08], [5.57, 1.07, 0.3], [3.34, 3.19, 1.47], [7.8, 0.53, 25.36], [3.34, 3.08, 26.03], [3.34, 8.43, 0.08], [3.34, 5.8, 0.3], [1.11, 7.92, 1.47], [5.57, 5.26, 25.36], [1.11, 7.8, 26.03], [7.8, 8.43, 0.08], [7.8, 5.8, 0.3], [5.57, 7.92, 1.47], [10.03, 5.26, 25.36], [5.57, 7.8, 26.03], [3.34, 0.62, 2.08], [1.12, 2.65, 2.85], [1.12, 0.05, 3.54], [3.34, 2.12, 4.32], [1.12, 4.24, 5.02], [1.12, 1.61, 5.79], [-1.11, 3.72, 6.49], [3.34, 1.07, 7.27], [1.12, 3.18, 7.99], [1.12, 0.56, 8.76], [-1.11, 2.65, 9.44], [3.33, -0.0, 10.21], [1.12, 2.15, 11.0], [-1.22, 4.22, 11.53], [3.39, 1.48, 12.31], [1.12, 1.02, 13.73], [2.31, 3.54, 13.71], [3.39, 1.48, 15.19], [-1.22, 4.16, 15.95], [1.11, 2.09, 16.48], [1.11, 4.66, 17.26], [-1.11, 2.58, 18.07], [1.11, 0.47, 18.72], [1.11, 3.1, 19.5], [3.34, 0.99, 20.22], [-1.11, 3.63, 21.01], [1.11, 1.52, 21.7], [1.11, 4.14, 22.46], [3.34, 2.02, 23.17], [-1.11, 4.68, 23.96], [1.12, 2.56, 24.66], [7.8, 0.62, 2.08], [5.57, 2.65, 2.84], [5.57, 0.06, 3.54], [7.8, 2.12, 4.32], [5.57, 4.24, 5.01], [5.57, 1.61, 5.78], [3.34, 3.72, 6.49], [7.8, 1.07, 7.27], [5.57, 3.18, 7.96], [5.57, 0.55, 8.72], [3.34, 2.65, 9.44], [7.82, -0.0, 10.21], [5.57, 2.11, 10.92], [3.46, 4.22, 11.52], [7.75, 1.49, 12.31], [5.57, 0.86, 13.72], [-0.06, 3.55, 13.72], [7.75, 1.48, 15.19], [3.44, 4.16, 15.95], [5.57, 2.06, 16.56], [5.57, 4.69, 17.32], [3.34, 2.58, 18.07], [5.57, 0.47, 18.76], [5.57, 3.09, 19.52], [7.8, 0.99, 20.22], [3.34, 3.63, 21.01], [5.57, 1.52, 21.71], [5.57, 4.14, 22.46], [7.8, 2.02, 23.17], [3.34, 4.68, 23.96], [5.57, 2.56, 24.66], [5.57, 5.35, 2.07], [3.34, 7.38, 2.84], [3.34, 4.78, 3.54], [5.57, 6.85, 4.32], [3.34, 8.97, 5.02], [3.34, 6.34, 5.77], [1.12, 8.44, 6.5], [5.57, 5.81, 7.26], [3.34, 7.91, 7.98], [3.34, 5.29, 8.7], [1.12, 7.39, 9.46], [5.58, 4.76, 10.17], [3.34, 6.88, 10.94], [1.12, 8.88, 11.71], [5.57, 6.4, 12.32], [3.41, 5.85, 13.74], [3.34, 8.38, 14.0], [5.57, 6.32, 15.18], [1.11, 8.82, 15.75], [3.34, 6.8, 16.57], [3.33, 9.38, 17.26], [1.11, 7.32, 18.02], [3.34, 5.21, 18.79], [3.34, 7.83, 19.51], [5.57, 5.72, 20.24], [1.11, 8.36, 21.0], [3.34, 6.25, 21.72], [3.34, 8.87, 22.46], [5.57, 6.75, 23.17], [1.11, 9.41, 23.95], [3.34, 7.28, 24.67], [10.03, 5.35, 2.07], [7.8, 7.38, 2.84], [7.8, 4.78, 3.54], [10.03, 6.84, 4.33], [7.8, 8.97, 5.02], [7.8, 6.34, 5.77], [5.57, 8.44, 6.48], [10.03, 5.8, 7.28], [7.8, 7.91, 7.98], [7.8, 5.29, 8.7], [5.57, 7.41, 9.43], [10.03, 4.74, 10.25], [7.8, 6.88, 10.94], [5.57, 8.88, 11.64], [10.03, 6.3, 12.37], [7.74, 5.85, 13.74], [7.8, 8.38, 14.01], [10.02, 6.21, 15.12], [5.57, 8.82, 15.82], [7.8, 6.79, 16.57], [7.81, 9.38, 17.26], [5.57, 7.33, 18.06], [7.8, 5.21, 18.79], [7.8, 7.83, 19.51], [10.02, 5.72, 20.22], [5.57, 8.36, 21.01], [7.8, 6.25, 21.72], [7.8, 8.87, 22.46], [10.02, 6.75, 23.17], [5.57, 9.41, 23.96], [7.8, 7.28, 24.67], [5.57, 3.68, 13.73]], "top_of_the_easiest_route_A": [[1.11, 3.7, 0.08], [1.11, 1.07, 0.3], [-1.11, 3.19, 1.47], [3.34, 0.53, 25.36], [-1.11, 3.08, 26.03], [5.57, 3.7, 0.08], [5.57, 1.07, 0.3], [3.34, 3.19, 1.47], [7.8, 0.53, 25.36], [3.34, 3.08, 26.03], [3.34, 8.43, 0.08], [3.34, 5.8, 0.3], [1.11, 7.92, 1.47], [5.57, 5.26, 25.36], [1.11, 7.8, 26.03], [7.8, 8.43, 0.08], [7.8, 5.8, 0.3], [5.57, 7.92, 1.47], [10.03, 5.26, 25.36], [5.57, 7.8, 26.03], [3.34, 0.64, 2.06], [1.11, 2.68, 2.84], [1.11, 0.08, 3.53], [3.34, 2.16, 4.32], [1.11, 4.28, 5.03], [1.11, 1.66, 5.78], [-1.12, 3.77, 6.5], [3.34, 1.16, 7.25], [1.11, 3.25, 8.0], [1.09, 0.64, 8.7], [-1.12, 2.75, 9.48], [3.34, 0.16, 10.09], [1.13, 2.22, 11.01], [-1.14, 4.24, 11.66], [3.34, -0.37, 12.53], [1.13, 0.8, 13.75], [3.35, 2.18, 12.57], [3.35, 1.4, 15.18], [-1.12, 4.04, 15.8], [1.12, 1.98, 16.54], [1.11, 4.57, 17.28], [-1.11, 2.52, 18.04], [1.11, 0.42, 18.76], [1.12, 3.03, 19.51], [3.35, 0.95, 20.25], [-1.11, 3.58, 21.0], [1.12, 1.48, 21.71], [1.12, 4.11, 22.46], [3.34, 2.0, 23.18], [-1.11, 4.66, 23.96], [1.11, 2.54, 24.67], [7.8, 0.64, 2.06], [5.57, 2.68, 2.84], [5.57, 0.08, 3.53], [7.8, 2.15, 4.32], [5.57, 4.28, 5.03], [5.57, 1.66, 5.78], [3.34, 3.77, 6.5], [7.79, 1.15, 7.26], [5.57, 3.25, 8.0], [5.58, 0.64, 8.71], [3.33, 2.78, 9.48], [7.79, 0.12, 10.17], [5.54, 2.23, 11.02], [3.35, 4.42, 11.57], [7.79, 1.65, 12.4], [5.58, 0.9, 13.73], [5.61, 3.54, 14.1], [7.82, 1.46, 15.12], [3.35, 4.01, 15.78], [5.58, 1.98, 16.53], [5.58, 4.57, 17.25], [3.35, 2.52, 18.05], [5.58, 0.41, 18.76], [5.58, 3.03, 19.5], [7.8, 0.94, 20.23], [3.35, 3.58, 21.01], [5.58, 1.48, 21.71], [5.57, 4.1, 22.46], [7.8, 2.0, 23.17], [3.34, 4.66, 23.96], [5.57, 2.54, 24.67], [5.57, 5.36, 2.07], [3.34, 7.4, 2.84], [3.34, 4.81, 3.54], [5.57, 6.88, 4.32], [3.34, 9.01, 5.01], [3.34, 6.38, 5.77], [1.11, 8.5, 6.48], [5.57, 5.86, 7.27], [3.34, 7.98, 7.94], [3.34, 5.38, 8.7], [1.1, 7.47, 9.41], [5.59, 4.83, 10.24], [3.34, 6.94, 10.86], [0.95, 8.95, 11.54], [5.56, 6.43, 12.4], [3.33, 5.69, 13.77], [3.35, 8.13, 14.68], [5.59, 6.15, 15.15], [1.07, 8.75, 15.88], [3.35, 6.63, 16.69], [3.36, 9.33, 17.37], [1.11, 7.24, 18.08], [3.34, 5.11, 18.78], [3.34, 7.77, 19.55], [5.58, 5.65, 20.22], [1.12, 8.31, 21.02], [3.35, 6.2, 21.72], [3.34, 8.83, 22.47], [5.57, 6.72, 23.17], [1.12, 9.39, 23.96], [3.34, 7.27, 24.67], [10.02, 5.36, 2.07], [7.8, 7.4, 2.84], [7.8, 4.8, 3.54], [10.02, 6.88, 4.32], [7.8, 9.01, 5.01], [7.8, 6.38, 5.77], [5.57, 8.5, 6.48], [10.02, 5.85, 7.27], [7.79, 7.97, 7.96], [7.8, 5.34, 8.73], [5.58, 7.46, 9.42], [9.99, 4.82, 10.24], [7.8, 6.89, 10.95], [5.74, 8.94, 11.57], [10.02, 6.47, 12.39], [7.8, 5.75, 13.73], [7.81, 8.33, 14.06], [10.01, 6.15, 15.2], [5.63, 8.76, 15.86], [7.8, 6.69, 16.58], [7.8, 9.32, 17.28], [5.59, 7.23, 18.07], [7.8, 5.12, 18.76], [7.8, 7.76, 19.52], [10.02, 5.66, 20.23], [5.58, 8.31, 21.01], [7.8, 6.2, 21.72], [7.8, 8.84, 22.46], [10.03, 6.72, 23.17], [5.57, 9.39, 23.95], [7.8, 7.27, 24.67], [1.01, 3.65, 13.7]]}, "notes_on_the_results": {"doubts": ["For Ag as an interstitial, or on a site beside an interstitial Mo atom, at the boundary: its highest hop along [22-1] moves 4 atoms at once, by 7.4 Å in all, in a cell only 8.9 Å wide, so its barrier may depend on that width."]}, "run_times": ["search for forms and paths on the learned potential PET-MAD, 45 runs (127 to 145 atoms): 2 to 4,247 s each on 8 vCPUs (AMD EPYC, Intel Xeon).", "search for forms and paths on the learned potential PET-MAD, 4 runs (143 to 145 atoms): 30 to 6,356 s each on 16 vCPUs (AMD EPYC).", "force constants on the learned potential PET-MAD, from which DFT's optimiser starts, 32 runs (143 to 145 atoms): 35 to 286 s each on 8 vCPUs (AMD EPYC, AMD EPYC 9755, Intel Xeon).", "r²SCAN relaxations of forms, paths and saddles in the DFT code, 49 runs (143 to 145 atoms): 15 to 229 s each on one H100.", "r²SCAN single point, with a search for lower electronic states, in the DFT code, 32 runs (127 to 145 atoms): 32 to 68 s each on one H100.", "PBEsol stresses of the perfect crystal, for its lattice, in the DFT code (1 atoms): 5 s on 16 vCPUs (AMD EPYC).", "PBEsol single point, with a search for lower electronic states, in the DFT code, 14 runs (127 to 145 atoms): 22 to 35 s each on one H100.", "RPBE stresses of the perfect crystal, for its lattice, in the DFT code (1 atoms): 4 s on 16 vCPUs (AMD EPYC).", "RPBE single point, with a search for lower electronic states, in the DFT code, 14 runs (127 to 145 atoms): 16 to 34 s each on one H100.", "r²SCAN single point, with a search for lower electronic states, in the DFT code (144 atoms): 53 s on one H200.", "r²SCAN relaxations of forms, paths and saddles in the DFT code, 5 runs (127 to 128 atoms): 434 to 1,619 s each on 8 vCPUs (AMD EPYC 9755).", "r²SCAN single point, with a search for lower electronic states, in the DFT code (128 atoms): 265 s on 16 vCPUs (AMD EPYC).", "PBEsol single point, with a search for lower electronic states, in the DFT code (128 atoms): 200 s on 16 vCPUs (AMD EPYC).", "RPBE single point, with a search for lower electronic states, in the DFT code (128 atoms): 136 s on 16 vCPUs (AMD EPYC)."]}